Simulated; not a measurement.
{"formula": "NaCeO(AsO4)", "space_group": "C2/c", "property": "Bader charges", "method": {"name": "r²SCAN, with Bader's analysis of the density", "program": "our DFT code", "known_error": "In our tests on over 100 crystals, our DFT code's and VASP's mean charges of an element differed by 0.01 e in the median, and by about 0.3 e at most, in perchlorates, where our DFT code's match a calculation with all the electrons."}, "notes": ["Sites are numbered by element in the order of the structure's list, and are given only where an element's atoms differ by 0.05 e or more.", "A Bader charge is not an oxidation state: in a salt it's usually smaller, and in an alloy it also counts how the atoms share the space.", "Our own script averages the atoms' charges, and gives any maximum of the density on a bond between two like atoms of a non-metal or metalloid to those atoms.", "The remaining notes are on the crystal's structure and ground state.", "The gap in r²SCAN is typically 20 to 30% too narrow, by our tests."], "structure": {"cell": {"a": 7.249, "b": 9.364, "c": 7.821, "beta": 112.69}, "sites": [["Na", "4e", 0, 0.3319, 0.25], ["Ce", "4a", 0, 0, 0], ["As", "4e", 0, 0.6716, 0.25], ["O", "4e", 0, 0.0839, 0.25], ["O", "8f", 0.1065, 0.2234, 0.6371], ["O", "8f", 0.1675, 0.4382, 0.9042]], "relaxed_in": "r²SCAN", "starting_structure": "a calculated one from the Alexandria database"}, "values": {"mean_charges_e": {"Na": 0.91, "Ce": 2.45, "As": 2.83, "O": -1.24}, "charges_of_unlike_sites_e": {"O1": -1.14, "O2": -1.26, "O3": -1.26}, "mean_basin_volumes_Å3": {"Na": 9.8, "Ce": 16.0, "As": 7.9, "O": 17.7}}, "ground_state": {"method": "r²SCAN", "program": "our DFT code", "energy_above_hull_meV_per_atom": 38, "magnetic_order": "none"}, "run_times": {"this_property": ["Our DFT code, r²SCAN single point with Bader charges (16 atoms, 160 k-points): 9 s on 16 vCPUs (AMD EPYC)."]}}